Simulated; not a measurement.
{"formula": "C6H16Cl6HfN2S2", "space_group": "P2_1/c", "property": "refractive index and optical absorption", "method": {"name": "r²SCAN+rVV10 by independent particles, moved to HSE06's gap, without excitons, local fields, phonons or spin–orbit coupling", "program": "dft", "known_error": "In our tests on three crystals of molecules or rare-gas atoms the refractive index was 6 to 9% too high, partly because their relaxed cells are denser than the measured ones."}, "notes": ["The onsets rest on HSE06's gap, which is too narrow in such crystals, and leave out excitons, which lower a real edge and so take back much of that error, or reverse it. In our two tests, that gap lay 0.3 and 0.4 eV above the measured edge of absorption.", "The remaining notes are on the crystal's structure and ground state.", "In a crystal of molecules, the gap in r²SCAN+rVV10 was typically 35 to 45% narrower than by G₀W₀ in our tests."], "values": {"refractive_index_at_long_wavelengths": 1.76, "electronic_permittivity": 3.08, "refractive_index_at_589_nm": 1.79, "refractive_index_at_589_nm_by_polarisation": {"at 30° from c": 1.69, "along b": 1.81, "at 50° from a": 1.87}, "birefringence_at_long_wavelengths": 0.16, "birefringence_at_589_nm": 0.178, "abbe_number": 30, "onset_of_direct_absorption_at_1_per_μm_eV": 4.99, "onset_above_band_gap_eV": 0.0, "onset_of_direct_absorption_at_10_per_μm_eV": 5.14, "direct_absorption_at_589_nm_per_μm": 0, "efficiency_of_an_ideal_solar_cell_0.5_μm_thick_by_direct_absorption_percent": 0.0}, "structure": {"cell": {"a": 7.713, "b": 15.336, "c": 7.737, "beta": 109.73}, "sites": [["N", "4e", 0.3525, 0.1477, 0.6728], ["H", "4e", 0.0986, 0.2083, 0.6136], ["H", "4e", 0.194, 0.2123, 0.4358], ["H", "4e", 0.1577, 0.0482, 0.59], ["H", "4e", 0.2851, 0.219, 0.1313], ["H", "4e", 0.3065, 0.0584, 0.4591], ["H", "4e", 0.2652, 0.7228, 0.4722], ["H", "4e", 0.3909, 0.0122, 0.685], ["H", "4e", 0.4162, 0.6026, 0.6307], ["Hf", "2a", 0, 0, 0], ["C", "4e", 0.226, 0.2174, 0.5838], ["C", "4e", 0.2992, 0.0603, 0.5976], ["C", "4e", 0.503, 0.1598, 0.8094], ["S", "4e", 0.4143, 0.7407, 0.1], ["Cl", "4e", 0.08, 0.6102, 0.3078], ["Cl", "4e", 0.1093, 0.6002, 0.7627], ["Cl", "4e", 0.313, 0.0588, 0.08]], "relaxed_in": "r²SCAN+rVV10", "starting_structure": "a measured one from the Crystallography Open Database"}, "ground_state": {"method": "r²SCAN+rVV10", "program": "dft", "energy_above_hull_meV_per_atom": 133, "magnetic_order": "none"}, "notes_on_the_results": {"notes": ["Every transition is moved up by 0.92 eV, which makes the least direct gap 4.98 eV, as in HSE06. That is also its band gap.", "The transition across r²SCAN+rVV10's least direct gap, at Γ, is weak: its Kane energy 2|p|²/m is 0.63 eV, as a mean over polarisations. That is summed over the 2 transitions within about 0.03 eV of the lowest. The first transition at that point whose mean Kane energy is 1 eV or more lies 0.82 eV higher.", "Some polarisation reaches 1 per μm at 4.98 eV, and at 5.15 eV all of them do, a spread of 0.17 eV. The first polarisation lies at 47° from a and the last at 31° from c, 86° apart.", "Up to 12 eV, the mean ε₂, smoothed by 0.1 eV, has 5 peaks, of which the lowest in energy and the most prominent are 3.0 at 5.3 eV, 5.0 at 6.4 eV, 2.4 at 8.7 eV and 3.8 at 9.9 eV.", "The remaining notes are on the crystal's structure and ground state.", "Its volume ends 8% smaller than in the measured structure from which it began. The calculation leaves out thermal and zero-point expansion."]}, "run_times": {"this_property": ["HSE06 single point with band energies (66 atoms, 10 k-points, bands at 6 k-points): 42 s on 32 vCPUs (Intel Xeon).", "r²SCAN+rVV10 single point with independent-particle optics (66 atoms, 20 k-points, 328 bands, k·p interpolation between the k-points): 72 s on 16 vCPUs (Intel Xeon).", "r²SCAN+rVV10 single point with independent-particle optics (66 atoms, 20 k-points, 1 k-point for the optics, 120 empty bands): 82 s on 16 vCPUs (Intel Xeon).", "Together these used 63 vCPU-minutes."]}}